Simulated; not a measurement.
{"formula": "CsAl3(Se2O5)3(SeO3)2", "space_group": "P-62c", "property": "relaxed structure and formation energy", "method": {"name": "r²SCAN", "program": "dft", "known_error": "On oxides and halides in our tests, it missed measured formation enthalpies by 0.07 eV per atom and volumes by 1% on average. Its competing phases and elements may have used any of our builds. Put on one zero, their energies agreed within 0.13 meV per atom in nine of ten, but about one magnetic run in fifty ended in another state."}, "notes": ["A learned potential took the relaxation's first steps, and DFT finished it. No distortion of lower symmetry was looked for, except any that an order of spins or orbitals brings, so the crystal may be unstable against one.", "The hull is built from a list of measured and predicted phases of these elements, in the same method. Most of those were relaxed by a learned potential and then loosely by DFT, which in a few left the potential's cell as it was.", "A label such as Se1 counts that element's sites, in the structure's order.", "The formation energy is relative to bcc Cs, fcc Al, trigonal Se and O₂ molecules.", "Our list of phases has no other structure of this formula, so none was compared.", "The gap in r²SCAN is typically 20 to 30% too narrow, by our tests."], "values": {"formation_energy_eV_per_atom": -1.454, "energy_above_hull_meV_per_atom": 0, "cohesive_energy_eV_per_atom": 4.22, "band_gap_eV": 3.93, "gap_is_direct": true, "least_direct_gap_eV": 3.93, "density_g_per_cm3": 3.97, "volume_Å3_per_atom": 14.97, "magnetic_order": "none", "dimensions_of_bonding": 3, "is_polar": false, "nearest_neighbours_Å": {"Se–O": 1.67, "Al–O": 1.87, "Cs–O": 3.2}, "neighbours": {"Cs": "12 O (6 at 3.20 and 6 at 3.64 Å)", "Al": "6 O (2 at 1.87 and 4 at 1.92 Å) [AlO₆ octahedron, angles 86 to 94°]", "Se1": "3 O at 1.70 Å [SeO₃ trigonal pyramid]", "Se2 and Se3": "3 O at 1.67 to 1.84 Å [SeO₃ trigonal pyramid]", "O1": "2 Se at 1.81 and 1.84 Å (111° apart) and 2 Cs at 3.64 Å", "O2": "1 Se at 1.67 Å, 1 Al at 1.92 Å (Se–O–Al 119°) and 1 Cs at 3.20 Å", "O3 and O4": "1 Se at 1.69 to 1.70 Å and 1 Al at 1.87 to 1.92 Å (Se–O–Al 125 to 133°)"}, "lowest_mixture_of_other_formulas": [{"formula": "Al2(Se2O5)(SeO3)2", "space_group": "Pc", "share_of_atoms": 0.515, "formation_energy_eV_per_atom": -1.52, "structure_is_by_analogy": true}, {"formula": "CsAl(SeO3)2", "space_group": "C2/m", "share_of_atoms": 0.303, "formation_energy_eV_per_atom": -1.704, "structure_is_by_analogy": true}, {"formula": "SeO2", "space_group": "P4_2/mbc", "share_of_atoms": 0.182, "formation_energy_eV_per_atom": -0.705, "structure_is_from": "the Materials Project"}], "energy_above_that_mixture_meV_per_atom": -26}, "measured": ["Measured at 293 K: a = 10.419 Å and c = 10.332 Å (Li et al., Materials Horizons, 2024; COD 1572690). The relaxed volume is 1.7% larger. In the measured cell, the relaxed fractional coordinates put every atom within 0.03 Å of its measured place.", "Measured: volume 14.72 Å³/atom (293 K, diffraction)."], "structure": {"cell": {"a": 10.485, "c": 10.375}, "sites": [["Cs", "2a", 0, 0, 0], ["Al", "6g", 0.4126, 0, 0], ["Se", "4f", "1/3", "2/3", 0.0269], ["Se", "6h", 0.1394, 0.3727, 0.25], ["Se", "6h", 0.4247, 0.3695, 0.25], ["O", "6h", 0.0314, 0.7738, 0.25], ["O", "12i", 0.0279, 0.2924, 0.1241], ["O", "12i", 0.0431, 0.5627, 0.1269], ["O", "12i", 0.1986, 0.5154, 0.5493]], "relaxed_in": "r²SCAN", "before_relaxation": {"source": "a measured one from the Crystallography Open Database", "space_group": "P-62c", "cell": {"a": 10.419, "c": 10.332}, "sites": [["Cs", "2a", 0, 0, 0], ["Al", "6g", 0.4114, 0, 0], ["Se", "4f", "1/3", "2/3", 0.0271], ["Se", "6h", 0.1404, 0.3709, 0.25], ["Se", "6h", 0.4253, 0.3686, 0.25], ["O", "6h", 0.029, 0.7725, 0.25], ["O", "12i", 0.0289, 0.2904, 0.1241], ["O", "12i", 0.0421, 0.5615, 0.1274], ["O", "12i", 0.2001, 0.5148, 0.5495]]}}, "notes_on_the_results": {"notes": ["Through its 6 O, Al shares corners with 6 Se. Through its 3 O, Se1 shares corners with 3 Al. Through their 3 O, Se2 and Se3 each share corners with 2 Al and 1 Se (Se–O–Se 111°). That count leaves out Cs.", "The relaxed crystal is itself among the listed phases, and the Materials Project or the COD lists a sample in its space group.", "No moments survive from a start with parallel spins.", "The band gap is direct, at Γ."]}, "run_times": {"relaxation_and_ground_state": ["The learned potential PET-MAD, first guess at the structure, which DFT may not use (66 atoms): 27 s on 4 vCPUs (AMD EPYC).", "r²SCAN single point, 2 runs (66 atoms): 1.9 min (3×3×3 k-mesh, spin-polarised) and 2.0 min (4×4×4 k-mesh) on 4 vCPUs (Intel Xeon 6975P-C).", "r²SCAN relaxation (66 atoms, 3×3×3 k-mesh, 7 steps): 63 s on 16 vCPUs (Intel Xeon).", "r²SCAN single point with band energies, 2 runs (66 atoms, 3×3×3 k-mesh): 61 s (bands at 3 k-points) and 84 s (bands at 18 k-points) on 4 vCPUs (Intel Xeon 6975P-C).", "Together these used 44 vCPU-minutes."]}}